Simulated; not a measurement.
{"series": "H and OH, at the vacancy that O208 leaves in a stack of SiO₂ on Si(001) (model 3), and in stacks of the same bonding, by the channel's share of Ge", "what_changes": "the channel's share of Ge", "about": "These values are gathered from the members' own records, and the series may have further members that aren't given here. A pair of members is compared in the methods that have both. The methods disagree on it if two put it in opposite orders, each by more than any stated margin, and it's otherwise too close to tell if one is within that margin. Signs are counted likewise. A percentage is null where the mean size is within the margin. Agreement between methods doesn't show that they're right.", "quantities": [{"quantity": "the binding energy against the free atoms or radicals, in eV, with the Fermi level at mid-gap in the material that each member names", "methods_and_checks": [{"for": ["0%: a vacancy of O, with Si"], "about": "Plane-wave PAW DFT, with waves that fade out about a cutoff of 510 eV and end at 561, the one k-point (¼, ¼, ¼) and 0.01 eV of Gaussian smearing. The meta-GGA r²SCAN and the screened hybrid HSE06 each relaxed all the atoms, at a fixed lattice. The learned potential PET-MAD proposed the forms. Each defect is in its lowest held charge, and a group such as OH is whole unless a note says otherwise. A layer's band edges are calculated apart, in the same functional on a k-mesh, and lined up by the potential at its inner atoms. They are the bulk material's, and lack a thin layer's confinement, though a monolayer's are those of the lone sheet. A crystal's have r²SCAN's shift from spin–orbit coupling, which nothing else has, and a glass's lie in the tails of its bands. Against 10 measured activation energies of H₂'s reaction with dangling bonds and of the H's loss, with zero-point terms, HSE06 was 0.35 eV off on average (16% of their size). That missed our marks, but beat predicting no change between like cases. The others' mean misses were: HISS 0.36 eV (17%), r²SCAN 0.39 eV (18%). At the Si and Ge of a channel, its barriers counted from H₂ in the gas were on average 0.33 eV too low (21%), and its energies to free an H atom 0.48 eV too high (18%). Some of the measured barriers count from H₂ dissolved in the oxide, which could move that first error by 0.1 eV (6%) either way. Those are all in Si, SiGe, SiC or SiO₂, and no other material's, passivant's or step's energy was checked. r²SCAN's anharmonic X–H stretches were on average 2.6% from 12 measured ones, some of them on free surfaces. That failed our check, as it did no better between like cases than predicting no change. Against 10 measured levels of dangling bonds at Si and SiC under SiO₂, HSE06 was 0.58 eV off on average (28% of the gap). That failed our check, as it did no better between like cases than predicting no change. On Si its +1/0 levels were on average 0.31 eV too low (28%), and its 0/−1 levels 0.13 eV too high (12%). On SiC those of a C adatom over a second-layer C, which may not be the measured centre, were 2.01 eV too high (62%). Against 46 measured levels of main-group defects in bulk crystals, placed in the middle of such stacks' channels, HSE06 gave a value for 43, and was 0.13 eV off on average (7% of the gap). That missed our marks, but beat predicting no change between like cases. Against 24 measured levels of transition metals placed likewise, HSE06 was 0.18 eV off on average (13% of the gap). That passed our check. Against 9 measured levels in insulators, which are less surely assigned, HSE06 gave a value for 7, and was 0.54 eV off on average (8% of the insulator's calculated gap), mostly too low. That missed our marks, but beat predicting no change between like cases. Against 36 measured valence offsets at insulators, HSE06 was 0.73 eV off on average (36% of their size), mostly too low. That missed our marks, but beat predicting no change between like cases. HSE06's isotropic hyperfine couplings were a median of 22% from 9 measured ones. That missed our marks, but beat predicting no change between like cases. For SiO₂ on Si(001) (model 3), the HSE06 barrier for holes from Si into amorphous SiO₂, as a mean over its interfaces, is 0.69 eV (15%) under the median of 4 laboratories' measurements. For SiO₂ on Si(001) (model 3), the HSE06 barrier for electrons from the valence edge of Si into amorphous SiO₂, as a mean over its interfaces, is 0.55 eV (13%) under the median of 2 laboratories' measurements. On SiO₂ on Si(001) (model 3): The disorder of so small a cell leaves a built-in field of about 0.5 V/nm in the film, in HSE06, which shifts its levels with depth."}, {"for": ["25%: a vacancy of O, with Si₀.₇₅Ge₀.₂₅"], "about": "Plane-wave PAW DFT, with waves that fade out about a cutoff of 510 eV and end at 561, the one k-point (¼, ¼, ¼) and 0.01 eV of Gaussian smearing. The meta-GGA r²SCAN and the screened hybrid HSE06 each relaxed all the atoms, at a fixed lattice. The learned potential PET-MAD proposed the forms. Each defect is in its lowest held charge, and a group such as OH is whole unless a note says otherwise. A layer's band edges are calculated apart, in the same functional on a k-mesh, and lined up by the potential at its inner atoms. They are the bulk material's, and lack a thin layer's confinement, though a monolayer's are those of the lone sheet. A crystal's have r²SCAN's shift from spin–orbit coupling, which nothing else has, and a glass's lie in the tails of its bands. Against 10 measured activation energies of H₂'s reaction with dangling bonds and of the H's loss, with zero-point terms, HSE06 was 0.35 eV off on average (16% of their size). That missed our marks, but beat predicting no change between like cases. The others' mean misses were: HISS 0.36 eV (17%), r²SCAN 0.39 eV (18%). At the Si and Ge of a channel, its barriers counted from H₂ in the gas were on average 0.33 eV too low (21%), and its energies to free an H atom 0.48 eV too high (18%). Some of the measured barriers count from H₂ dissolved in the oxide, which could move that first error by 0.1 eV (6%) either way. Those are all in Si, SiGe, SiC or SiO₂, and no other material's, passivant's or step's energy was checked. r²SCAN's anharmonic X–H stretches were on average 2.6% from 12 measured ones, some of them on free surfaces. That failed our check, as it did no better between like cases than predicting no change. Against 10 measured levels of dangling bonds at Si and SiC under SiO₂, HSE06 was 0.58 eV off on average (28% of the gap). That failed our check, as it did no better between like cases than predicting no change. On Si its +1/0 levels were on average 0.31 eV too low (28%), and its 0/−1 levels 0.13 eV too high (12%). On SiC those of a C adatom over a second-layer C, which may not be the measured centre, were 2.01 eV too high (62%). Against 46 measured levels of main-group defects in bulk crystals, placed in the middle of such stacks' channels, HSE06 gave a value for 43, and was 0.13 eV off on average (7% of the gap). That missed our marks, but beat predicting no change between like cases. Against 24 measured levels of transition metals placed likewise, HSE06 was 0.18 eV off on average (13% of the gap). That passed our check. Against 9 measured levels in insulators, which are less surely assigned, HSE06 gave a value for 7, and was 0.54 eV off on average (8% of the insulator's calculated gap), mostly too low. That missed our marks, but beat predicting no change between like cases. Against 36 measured valence offsets at insulators, HSE06 was 0.73 eV off on average (36% of their size), mostly too low. That missed our marks, but beat predicting no change between like cases. HSE06's isotropic hyperfine couplings were a median of 22% from 9 measured ones. That missed our marks, but beat predicting no change between like cases. On SiO₂ on strained Si₀.₇₅Ge₀.₂₅(001): The disorder of so small a cell leaves a built-in field of about 0.5 V/nm in the film, in HSE06, which shifts its levels with depth. The alloy's order has two planes of pure Si and two of half Ge in turn, which a trend with depth will follow. The three planes beside interface 2 have no Ge."}, {"for": ["50%: a vacancy of O, with Si₀.₅Ge₀.₅"], "about": "Plane-wave PAW DFT, with waves that fade out about a cutoff of 510 eV and end at 561, the one k-point (¼, ¼, ¼) and 0.01 eV of Gaussian smearing. The meta-GGA r²SCAN and the screened hybrid HSE06 each relaxed all the atoms, at a fixed lattice. The learned potential PET-MAD proposed the forms. Each defect is in its lowest held charge, and a group such as OH is whole unless a note says otherwise. A layer's band edges are calculated apart, in the same functional on a k-mesh, and lined up by the potential at its inner atoms. They are the bulk material's, and lack a thin layer's confinement, though a monolayer's are those of the lone sheet. A crystal's have r²SCAN's shift from spin–orbit coupling, which nothing else has, and a glass's lie in the tails of its bands. Against 10 measured activation energies of H₂'s reaction with dangling bonds and of the H's loss, with zero-point terms, HSE06 was 0.35 eV off on average (16% of their size). That missed our marks, but beat predicting no change between like cases. The others' mean misses were: HISS 0.36 eV (17%), r²SCAN 0.39 eV (18%). At the Si and Ge of a channel, its barriers counted from H₂ in the gas were on average 0.33 eV too low (21%), and its energies to free an H atom 0.48 eV too high (18%). Some of the measured barriers count from H₂ dissolved in the oxide, which could move that first error by 0.1 eV (6%) either way. Those are all in Si, SiGe, SiC or SiO₂, and no other material's, passivant's or step's energy was checked. r²SCAN's anharmonic X–H stretches were on average 2.6% from 12 measured ones, some of them on free surfaces. That failed our check, as it did no better between like cases than predicting no change. Against 10 measured levels of dangling bonds at Si and SiC under SiO₂, HSE06 was 0.58 eV off on average (28% of the gap). That failed our check, as it did no better between like cases than predicting no change. On Si its +1/0 levels were on average 0.31 eV too low (28%), and its 0/−1 levels 0.13 eV too high (12%). On SiC those of a C adatom over a second-layer C, which may not be the measured centre, were 2.01 eV too high (62%). Against 46 measured levels of main-group defects in bulk crystals, placed in the middle of such stacks' channels, HSE06 gave a value for 43, and was 0.13 eV off on average (7% of the gap). That missed our marks, but beat predicting no change between like cases. Against 24 measured levels of transition metals placed likewise, HSE06 was 0.18 eV off on average (13% of the gap). That passed our check. Against 9 measured levels in insulators, which are less surely assigned, HSE06 gave a value for 7, and was 0.54 eV off on average (8% of the insulator's calculated gap), mostly too low. That missed our marks, but beat predicting no change between like cases. Against 36 measured valence offsets at insulators, HSE06 was 0.73 eV off on average (36% of their size), mostly too low. That missed our marks, but beat predicting no change between like cases. HSE06's isotropic hyperfine couplings were a median of 22% from 9 measured ones. That missed our marks, but beat predicting no change between like cases. For SiO₂ on strained Si₀.₅Ge₀.₅(001), the HSE06 barrier for electrons from Si₀.₅Ge₀.₅ into amorphous SiO₂, as a mean over its interfaces, is 0.70 eV (23%) under one laboratory's measurement. On SiO₂ on strained Si₀.₅Ge₀.₅(001): The disorder of so small a cell leaves a built-in field of about 0.5 V/nm in the film, in HSE06, which shifts its levels with depth."}], "members": [{"member": "0%: a vacancy of O, with Si", "HSE06": 6.4, "HISS": 6.61, "r²SCAN": 6.62}, {"member": "25%: a vacancy of O, with Si₀.₇₅Ge₀.₂₅", "HSE06": 6.38, "HISS": 6.6, "r²SCAN": 6.6}, {"member": "50%: a vacancy of O, with Si₀.₅Ge₀.₅", "HSE06": 6.44, "HISS": 6.66, "r²SCAN": 6.67}], "agreement": {"margin": 0.05, "all methods": {"on_each_member's_sign": {"agree": 3, "disagree": 0}, "on_each_pair's_order": {"agree": 1, "disagree": 0, "too_close_to_tell": 2}}, "HISS against HSE06": {"on_each_member's_sign": {"agree": 3, "disagree": 0}, "on_each_pair's_order": {"agree": 1, "disagree": 0, "too_close_to_tell": 2}, "mean_difference": 0.217, "mean_absolute_difference_as_percent_of_the_mean_size": 3.4, "mean_absolute_difference_in_changes_between_members_as_percent_of_their_mean_size": null}, "r²SCAN against HSE06": {"on_each_member's_sign": {"agree": 3, "disagree": 0}, "on_each_pair's_order": {"agree": 1, "disagree": 0, "too_close_to_tell": 2}, "mean_difference": 0.223, "mean_absolute_difference_as_percent_of_the_mean_size": 3.5, "mean_absolute_difference_in_changes_between_members_as_percent_of_their_mean_size": null}}}, {"quantity": "the energy that passivation takes up, in eV, with atoms exchanged with their elements and the Fermi level at mid-gap in the material that each member names", "methods_and_checks": [{"for": ["0%: a vacancy of O, with Si"], "about": "Plane-wave PAW DFT, with waves that fade out about a cutoff of 510 eV and end at 561, the one k-point (¼, ¼, ¼) and 0.01 eV of Gaussian smearing. The meta-GGA r²SCAN and the screened hybrid HSE06 each relaxed all the atoms, at a fixed lattice. The learned potential PET-MAD proposed the forms. Each defect is in its lowest held charge, and a group such as OH is whole unless a note says otherwise. A layer's band edges are calculated apart, in the same functional on a k-mesh, and lined up by the potential at its inner atoms. They are the bulk material's, and lack a thin layer's confinement, though a monolayer's are those of the lone sheet. A crystal's have r²SCAN's shift from spin–orbit coupling, which nothing else has, and a glass's lie in the tails of its bands. Against 10 measured activation energies of H₂'s reaction with dangling bonds and of the H's loss, with zero-point terms, HSE06 was 0.35 eV off on average (16% of their size). That missed our marks, but beat predicting no change between like cases. The others' mean misses were: HISS 0.36 eV (17%), r²SCAN 0.39 eV (18%). At the Si and Ge of a channel, its barriers counted from H₂ in the gas were on average 0.33 eV too low (21%), and its energies to free an H atom 0.48 eV too high (18%). Some of the measured barriers count from H₂ dissolved in the oxide, which could move that first error by 0.1 eV (6%) either way. Those are all in Si, SiGe, SiC or SiO₂, and no other material's, passivant's or step's energy was checked. r²SCAN's anharmonic X–H stretches were on average 2.6% from 12 measured ones, some of them on free surfaces. That failed our check, as it did no better between like cases than predicting no change. Against 10 measured levels of dangling bonds at Si and SiC under SiO₂, HSE06 was 0.58 eV off on average (28% of the gap). That failed our check, as it did no better between like cases than predicting no change. On Si its +1/0 levels were on average 0.31 eV too low (28%), and its 0/−1 levels 0.13 eV too high (12%). On SiC those of a C adatom over a second-layer C, which may not be the measured centre, were 2.01 eV too high (62%). Against 46 measured levels of main-group defects in bulk crystals, placed in the middle of such stacks' channels, HSE06 gave a value for 43, and was 0.13 eV off on average (7% of the gap). That missed our marks, but beat predicting no change between like cases. Against 24 measured levels of transition metals placed likewise, HSE06 was 0.18 eV off on average (13% of the gap). That passed our check. Against 9 measured levels in insulators, which are less surely assigned, HSE06 gave a value for 7, and was 0.54 eV off on average (8% of the insulator's calculated gap), mostly too low. That missed our marks, but beat predicting no change between like cases. Against 36 measured valence offsets at insulators, HSE06 was 0.73 eV off on average (36% of their size), mostly too low. That missed our marks, but beat predicting no change between like cases. HSE06's isotropic hyperfine couplings were a median of 22% from 9 measured ones. That missed our marks, but beat predicting no change between like cases. For SiO₂ on Si(001) (model 3), the HSE06 barrier for holes from Si into amorphous SiO₂, as a mean over its interfaces, is 0.69 eV (15%) under the median of 4 laboratories' measurements. For SiO₂ on Si(001) (model 3), the HSE06 barrier for electrons from the valence edge of Si into amorphous SiO₂, as a mean over its interfaces, is 0.55 eV (13%) under the median of 2 laboratories' measurements. On SiO₂ on Si(001) (model 3): The disorder of so small a cell leaves a built-in field of about 0.5 V/nm in the film, in HSE06, which shifts its levels with depth."}, {"for": ["25%: a vacancy of O, with Si₀.₇₅Ge₀.₂₅"], "about": "Plane-wave PAW DFT, with waves that fade out about a cutoff of 510 eV and end at 561, the one k-point (¼, ¼, ¼) and 0.01 eV of Gaussian smearing. The meta-GGA r²SCAN and the screened hybrid HSE06 each relaxed all the atoms, at a fixed lattice. The learned potential PET-MAD proposed the forms. Each defect is in its lowest held charge, and a group such as OH is whole unless a note says otherwise. A layer's band edges are calculated apart, in the same functional on a k-mesh, and lined up by the potential at its inner atoms. They are the bulk material's, and lack a thin layer's confinement, though a monolayer's are those of the lone sheet. A crystal's have r²SCAN's shift from spin–orbit coupling, which nothing else has, and a glass's lie in the tails of its bands. Against 10 measured activation energies of H₂'s reaction with dangling bonds and of the H's loss, with zero-point terms, HSE06 was 0.35 eV off on average (16% of their size). That missed our marks, but beat predicting no change between like cases. The others' mean misses were: HISS 0.36 eV (17%), r²SCAN 0.39 eV (18%). At the Si and Ge of a channel, its barriers counted from H₂ in the gas were on average 0.33 eV too low (21%), and its energies to free an H atom 0.48 eV too high (18%). Some of the measured barriers count from H₂ dissolved in the oxide, which could move that first error by 0.1 eV (6%) either way. Those are all in Si, SiGe, SiC or SiO₂, and no other material's, passivant's or step's energy was checked. r²SCAN's anharmonic X–H stretches were on average 2.6% from 12 measured ones, some of them on free surfaces. That failed our check, as it did no better between like cases than predicting no change. Against 10 measured levels of dangling bonds at Si and SiC under SiO₂, HSE06 was 0.58 eV off on average (28% of the gap). That failed our check, as it did no better between like cases than predicting no change. On Si its +1/0 levels were on average 0.31 eV too low (28%), and its 0/−1 levels 0.13 eV too high (12%). On SiC those of a C adatom over a second-layer C, which may not be the measured centre, were 2.01 eV too high (62%). Against 46 measured levels of main-group defects in bulk crystals, placed in the middle of such stacks' channels, HSE06 gave a value for 43, and was 0.13 eV off on average (7% of the gap). That missed our marks, but beat predicting no change between like cases. Against 24 measured levels of transition metals placed likewise, HSE06 was 0.18 eV off on average (13% of the gap). That passed our check. Against 9 measured levels in insulators, which are less surely assigned, HSE06 gave a value for 7, and was 0.54 eV off on average (8% of the insulator's calculated gap), mostly too low. That missed our marks, but beat predicting no change between like cases. Against 36 measured valence offsets at insulators, HSE06 was 0.73 eV off on average (36% of their size), mostly too low. That missed our marks, but beat predicting no change between like cases. HSE06's isotropic hyperfine couplings were a median of 22% from 9 measured ones. That missed our marks, but beat predicting no change between like cases. On SiO₂ on strained Si₀.₇₅Ge₀.₂₅(001): The disorder of so small a cell leaves a built-in field of about 0.5 V/nm in the film, in HSE06, which shifts its levels with depth. The alloy's order has two planes of pure Si and two of half Ge in turn, which a trend with depth will follow. The three planes beside interface 2 have no Ge."}, {"for": ["50%: a vacancy of O, with Si₀.₅Ge₀.₅"], "about": "Plane-wave PAW DFT, with waves that fade out about a cutoff of 510 eV and end at 561, the one k-point (¼, ¼, ¼) and 0.01 eV of Gaussian smearing. The meta-GGA r²SCAN and the screened hybrid HSE06 each relaxed all the atoms, at a fixed lattice. The learned potential PET-MAD proposed the forms. Each defect is in its lowest held charge, and a group such as OH is whole unless a note says otherwise. A layer's band edges are calculated apart, in the same functional on a k-mesh, and lined up by the potential at its inner atoms. They are the bulk material's, and lack a thin layer's confinement, though a monolayer's are those of the lone sheet. A crystal's have r²SCAN's shift from spin–orbit coupling, which nothing else has, and a glass's lie in the tails of its bands. Against 10 measured activation energies of H₂'s reaction with dangling bonds and of the H's loss, with zero-point terms, HSE06 was 0.35 eV off on average (16% of their size). That missed our marks, but beat predicting no change between like cases. The others' mean misses were: HISS 0.36 eV (17%), r²SCAN 0.39 eV (18%). At the Si and Ge of a channel, its barriers counted from H₂ in the gas were on average 0.33 eV too low (21%), and its energies to free an H atom 0.48 eV too high (18%). Some of the measured barriers count from H₂ dissolved in the oxide, which could move that first error by 0.1 eV (6%) either way. Those are all in Si, SiGe, SiC or SiO₂, and no other material's, passivant's or step's energy was checked. r²SCAN's anharmonic X–H stretches were on average 2.6% from 12 measured ones, some of them on free surfaces. That failed our check, as it did no better between like cases than predicting no change. Against 10 measured levels of dangling bonds at Si and SiC under SiO₂, HSE06 was 0.58 eV off on average (28% of the gap). That failed our check, as it did no better between like cases than predicting no change. On Si its +1/0 levels were on average 0.31 eV too low (28%), and its 0/−1 levels 0.13 eV too high (12%). On SiC those of a C adatom over a second-layer C, which may not be the measured centre, were 2.01 eV too high (62%). Against 46 measured levels of main-group defects in bulk crystals, placed in the middle of such stacks' channels, HSE06 gave a value for 43, and was 0.13 eV off on average (7% of the gap). That missed our marks, but beat predicting no change between like cases. Against 24 measured levels of transition metals placed likewise, HSE06 was 0.18 eV off on average (13% of the gap). That passed our check. Against 9 measured levels in insulators, which are less surely assigned, HSE06 gave a value for 7, and was 0.54 eV off on average (8% of the insulator's calculated gap), mostly too low. That missed our marks, but beat predicting no change between like cases. Against 36 measured valence offsets at insulators, HSE06 was 0.73 eV off on average (36% of their size), mostly too low. That missed our marks, but beat predicting no change between like cases. HSE06's isotropic hyperfine couplings were a median of 22% from 9 measured ones. That missed our marks, but beat predicting no change between like cases. For SiO₂ on strained Si₀.₅Ge₀.₅(001), the HSE06 barrier for electrons from Si₀.₅Ge₀.₅ into amorphous SiO₂, as a mean over its interfaces, is 0.70 eV (23%) under one laboratory's measurement. On SiO₂ on strained Si₀.₅Ge₀.₅(001): The disorder of so small a cell leaves a built-in field of about 0.5 V/nm in the film, in HSE06, which shifts its levels with depth."}], "members": [{"member": "0%: a vacancy of O, with Si", "HSE06": -3.74, "HISS": -4.12, "r²SCAN": -3.83}, {"member": "25%: a vacancy of O, with Si₀.₇₅Ge₀.₂₅", "HSE06": -3.72, "HISS": -4.1, "r²SCAN": -3.82}, {"member": "50%: a vacancy of O, with Si₀.₅Ge₀.₅", "HSE06": -3.78, "HISS": -4.17, "r²SCAN": -3.89}], "agreement": {"margin": 0.05, "all methods": {"on_each_member's_sign": {"agree": 3, "disagree": 0}, "on_each_pair's_order": {"agree": 1, "disagree": 0, "too_close_to_tell": 2}}, "HISS against HSE06": {"on_each_member's_sign": {"agree": 3, "disagree": 0}, "on_each_pair's_order": {"agree": 1, "disagree": 0, "too_close_to_tell": 2}, "mean_difference": -0.383, "mean_absolute_difference_as_percent_of_the_mean_size": 10.2, "mean_absolute_difference_in_changes_between_members_as_percent_of_their_mean_size": null}, "r²SCAN against HSE06": {"on_each_member's_sign": {"agree": 3, "disagree": 0}, "on_each_pair's_order": {"agree": 1, "disagree": 0, "too_close_to_tell": 2}, "mean_difference": -0.1, "mean_absolute_difference_as_percent_of_the_mean_size": 2.7, "mean_absolute_difference_in_changes_between_members_as_percent_of_their_mean_size": null}}}]}